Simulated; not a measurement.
{"formula": "CrMnCoSi", "space_group": "F-43m", "property": "magnetic moments under pressure", "method": {"name": "r²SCAN, from cells of slightly less and more volume with the shape and atoms relaxed, at 0 K", "program": "dft", "known_error": "In our tests of r²SCAN on three strongly magnetic metals, the net moment's fall with pressure was within 12% of the measured one in two of them, but three times too small in YFe₂, and in 29 crystals whose d ln m/d ln V was 1 or more, another meta-GGA found no magnetic order in half, and typically differed by a factor of two in the rest."}, "notes": ["r²SCAN can give V, Cr or Mn moments that are too large, or that the real metal lacks, and may then make it far too soft. In one test, on ten metals in which a third or more of the atoms were of those elements and had at least 1 μB, three bulk moduli were 24 to 43% below the measured ones, and the rest within 18%.", "The remaining notes are on the crystal's structure and ground state.", "r²SCAN puts the magnetic metals Cr, Fe and Co too low in energy beside many of their compounds, so one that has been made can seem unstable, most of all where that element is among its competing phases.", "r²SCAN can give a metal moments that are too large, or that the real one lacks, and can choose the wrong order."], "values": {"log_moment_slope_with_log_volume": 2.77, "hydrostatic_bulk_modulus_GPa": 164}, "structure": {"cell": {"a": 5.633}, "sites": [["Cr", "4a", 0, 0, 0], ["Mn", "4c", 0.25, 0.25, 0.25], ["Co", "4d", 0.75, 0.75, 0.75], ["Si", "4b", 0.5, 0.5, 0.5]], "relaxed_in": "r²SCAN", "starting_structure": "a calculated one from the Open Quantum Materials Database"}, "ground_state": {"method": "r²SCAN", "program": "dft", "energy_above_hull_meV_per_atom": 116, "magnetic_order": "ferrimagnetic"}, "notes_on_the_results": {"notes": ["With 2% less and more volume (steps of 0.02 in ln V), and the shape and atoms relaxed, in the same magnetic order, the pressure changes by +3.53 and −3.04 GPa, which is a bulk modulus of 164 GPa.", "The integral of the spin density's size, which is 1.38 μB per atom, changes by −5.44% when squeezed and by +5.63% when stretched, so d ln m/d ln V is 2.77. The net moment doesn't change."]}, "run_times": {"this_property": ["r²SCAN relaxation in a fixed cell, 3 runs (4 atoms, 17×17×17 k-mesh, spin-polarised, 1 step): 5 to 16 s each on 16 vCPUs, summing to 32 s."]}}